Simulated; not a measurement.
{"formula": "K2NiMo2O8", "space_group": "Cmce", "property": "magnetic ground state among collinear orders", "method": {"name": "r²SCAN+U (U = 2.4 eV on Ni and 2.7 eV on Mo)", "program": "dft", "known_error": "On oxides and halides with a U in our tests, it told rightly whether a magnet has a net moment or is an antiferromagnet in 158 of 184, missed measured ordered moments by 0.3 μB on average, and gave an order to 10 of 11 that really have none. Its competing phases and elements may have used any of our builds. Put on one zero, their energies agreed within 0.13 meV per atom in nine of ten, but about one magnetic run in fifty ended in another state."}, "notes": ["The moments are spins alone, and a site's is that within a sphere whose radius is about 0.4 of its atom's shortest bond.", "In our tests on oxides of divalent Mn or Ni, the gap in r²SCAN with a U was mostly too narrow, by up to 1.8 eV."], "caution": "Some of these results are doubtful; see the notes after them.", "structure": {"cell": {"a": 8.467, "b": 19.031, "c": 10.88}, "sites": [["K", "8e", 0.25, 0.2135, 0.25], ["K", "8f", 0, 0.1306, 0.5688], ["Ni", "8d", 0.1789, 0, 0], ["Mo", "8f", 0, 0.0304, 0.2831], ["Mo", "8f", 0, 0.1571, 0.9686], ["O", "8f", 0, 0.0029, 0.8731], ["O", "8f", 0, 0.1221, 0.2923], ["O", "8f", 0, 0.1843, 0.8137], ["O", "8f", 0, 0.233, 0.0604], ["O", "16g", 0.1627, 0.0028, 0.6358], ["O", "16g", 0.1759, 0.1091, 0.004]], "relaxed_in": "r²SCAN+U (U = 2.4 eV on Ni and 2.7 eV on Mo)", "starting_structure": "a measured one from the Crystallography Open Database"}, "values": {"magnetic_order": "antiferromagnetic", "kind_of_order_is_decided_in_this_method": true, "net_moment_μB_per_formula_unit": 0.0, "site_moments_μB": {"Ni": [1.69, -1.69]}, "list_of_orders": [{"order": "the ground state's order (spins opposed in all of the Ni–Ni pairs at 3.03 Å, all at 5.57 Å and all at 9.59 Å)", "energy_meV_per_magnetic_atom": -3.2}, {"order": "spins opposed in all of the Ni–Ni pairs at 3.03 Å, all at 5.57 Å and none at 9.59 Å", "energy_meV_per_magnetic_atom": -3.2}, {"order": "spins opposed in all of the Ni–Ni pairs at 3.03 Å, half at 5.57 Å and none at 9.59 Å", "energy_meV_per_magnetic_atom": -3.1}, {"order": "spins opposed in all of the Ni–Ni pairs at 3.03 Å, half at 5.57 Å and all at 9.59 Å", "energy_meV_per_magnetic_atom": -3.1}, {"order": "parallel spins", "energy_meV_per_magnetic_atom": 0}]}, "ground_state": {"method": "r²SCAN+U", "program": "dft", "energy_above_hull_meV_per_atom": 4}, "notes_on_the_results": {"notes": ["By their coarse meshes of k-points, the list's energies can be several meV off.", "Spins are opposed in all of the Ni–Ni pairs at 3.03 Å. The spins form alternating (111) layers, 2.3 to 4.0 Å apart.", "This is the lowest state found from 16 collinear starts. The list's distances and energies, per Ni, are from rougher runs with fewer k-points, on the structure relaxed from parallel spins. With the full k-points, and relaxed only where that promised a gain, this state lies 3.2 meV per Ni below parallel spins. Relaxing this order promised next to no gain, so its structure is the one to which the parallel start relaxed. The list leaves out further states, from −3.0 up."]}}